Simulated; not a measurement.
{"material": "amorphous B₀.₉Mg₀.₁O₁.₄₅ on GaN", "family": "amorphous insulators on GaN and silicon carbide", "design": {"channel": "GaN", "host": "B", "guest": "Mg", "share": 0.1, "nitrogen": 0}, "what": "one periodic stack of amorphous B₀.₉Mg₀.₁O₁.₄₅ and GaN(0001), with two interfaces", "formula": "Ga120Mg6B52H18N120O93", "method": "Quenched from the melt with the learned potential PET-MAD, and partly relaxed in r²SCAN with the channel's inner planes held. The barriers use this stack's line-up, HSE06 edges for the channel, and dielectric-dependent PBE0 edges for the vibrating glass. The channel is two mirrored halves, whose backs are capped with hydrogen and face each other across a gap.", "check_against_measurements": {"summary": "Barriers for holes were compared with 18 photoemission values from three groups, mostly of simple oxides on GaN. A change of insulator within one group's values was 0.63 eV off, against 1.03 eV for predicting no change, but among the metal oxides alone it was hardly better than predicting no change. Barriers for electrons failed the same check (1.6 eV off, no better than no change), and oxynitrides, the interface's own dipole and the other properties are unchecked.", "properties": {"barrier for holes": {"bar": "missed, with an error in a change of 0.63 eV, where 0.5 was allowed and predicting no change gives 1.03", "least_change_taken_as_resolved": "0.65 eV"}}, "failed": {"barrier for electrons": "an error in a change of 1.63 eV, against a bar of 0.50 and 1.60 for predicting no change"}}, "known_limit": "Against 12 measured cases on GaN and SiC, ten of this method's conduction edges were within about 0.8 eV, as often high as low. MgO's was about 3 eV too low, and that of an oxide of Al and Ti 1.5 eV too high. So a change in the barrier for electrons between insulators was no better than predicting none.", "caveats": ["By our own rule, a cell is partly crystallised if its cations' strongest Bragg peak is over half a perfect crystal's. Glassy ones have 0.15 to 0.4 of it, and some lie between.", "The hybrid's gaps of these glasses can miss those of real films by about 2 eV either way. Silica's is 9.9 eV against a measured 8.9 (Afanas'ev and Stesmans, 2000), and MgO's barriers on GaN are 2.3 eV for holes and 0.1 for electrons, against a measured 1.2 and 2.8 (Supardan and colleagues, 2019)."], "quench_ps": 13.8, "partly_crystallised": false, "strongest_bragg_peak_of_the_cations": 0.175, "barriers_ev": {"electrons": 4.844, "holes": 1.549}, "r2scan_gap_at_one_k_point_ev": 0.79, "largest_force_left_ev_angstrom": 0.381, "structure_from_learned_potential": {"lattice_angstrom": [[9.567, 5.524, 0.0], [-9.567, 5.524, 0.0], [0.0, 0.0, 49.397]], "sites_fractional": [["Ga", 0.0014, 0.5037, 0.566], ["Ga", 0.1666, 0.8362, 0.5679], ["Ga", 0.9999, 0.9948, 0.5637], ["Ga", 0.1586, 0.3276, 0.5692], ["Ga", 0.331, 0.6661, 0.567], ["Ga", 0.3363, 0.1704, 0.5685], ["Ga", 0.4964, 0.4948, 0.5687], ["Ga", 0.6703, 0.8346, 0.5649], ["Ga", 0.4992, 0.9924, 0.5692], ["Ga", 0.6652, 0.3329, 0.5663], ["Ga", 0.8386, 0.6668, 0.5653], ["Ga", 0.8346, 0.1666, 0.5675], ["N", 0.1675, 0.6705, 0.5544], ["N", 0.3377, 0.0021, 0.5563], ["N", 0.1662, 0.1654, 0.5553], ["N", 0.3278, 0.4954, 0.5562], ["N", 0.5015, 0.8303, 0.5541], ["N", 0.5009, 0.3336, 0.5538], ["N", 0.6667, 0.6634, 0.5559], ["N", 0.8362, 0.0031, 0.5534], ["N", 0.6645, 0.1621, 0.5563], ["N", 0.8316, 0.4977, 0.5537], ["N", 0.0012, 0.8308, 0.5521], ["N", 0.9976, 0.3346, 0.5546], ["Ga", 0.1669, 0.6677, 0.5152], ["Ga", 0.3342, 0.0006, 0.5162], ["Ga", 0.1677, 0.1675, 0.5155], ["Ga", 0.3324, 0.4991, 0.5161], ["Ga", 0.4997, 0.8333, 0.515], ["Ga", 0.5, 0.3334, 0.5151], ["Ga", 0.6662, 0.6653, 0.5155], ["Ga", 0.8337, 0.001, 0.5143], ["Ga", 0.666, 0.1655, 0.5159], ["Ga", 0.833, 0.4994, 0.5146], ["Ga", 0.0006, 0.8326, 0.5138], ["Ga", 1.0, 0.3334, 0.5153], ["N", 0.0, 0.5, 0.5025], ["N", 0.1667, 0.8333, 0.5025], ["N", 0.0, 0.0, 0.5025], ["N", 0.1667, 0.3333, 0.5025], ["N", 0.3333, 0.6667, 0.5025], ["N", 0.3333, 0.1667, 0.5025], ["N", 0.5, 0.5, 0.5025], ["N", 0.6667, 0.8333, 0.5025], ["N", 0.5, 0.0, 0.5025], ["N", 0.6667, 0.3333, 0.5025], ["N", 0.8333, 0.6667, 0.5025], ["N", 0.8333, 0.1667, 0.5025], ["Ga", 0.0, 0.5, 0.4628], ["Ga", 0.1667, 0.8333, 0.4628], ["Ga", 0.0, 0.0, 0.4628], ["Ga", 0.1667, 0.3333, 0.4628], ["Ga", 0.3333, 0.6667, 0.4628], ["Ga", 0.3333, 0.1667, 0.4628], ["Ga", 0.5, 0.5, 0.4628], ["Ga", 0.6667, 0.8333, 0.4628], ["Ga", 0.5, 0.0, 0.4628], ["Ga", 0.6667, 0.3333, 0.4628], ["Ga", 0.8333, 0.6667, 0.4628], ["Ga", 0.8333, 0.1667, 0.4628], ["N", 0.1667, 0.6667, 0.4499], ["N", 0.3333, 1.0, 0.4499], ["N", 0.1667, 0.1667, 0.4499], ["N", 0.3333, 0.5, 0.4499], ["N", 0.5, 0.8333, 0.4499], ["N", 0.5, 0.3333, 0.4499], ["N", 0.6667, 0.6667, 0.4499], ["N", 0.8333, 1.0, 0.4499], ["N", 0.6667, 0.1667, 0.4499], ["N", 0.8333, 0.5, 0.4499], ["N", 0.0, 0.8333, 0.4499], ["N", 1.0, 0.3333, 0.4499], ["Ga", 0.1667, 0.6667, 0.4103], ["Ga", 0.3333, 1.0, 0.4103], ["Ga", 0.1667, 0.1667, 0.4103], ["Ga", 0.3333, 0.5, 0.4103], ["Ga", 0.5, 0.8333, 0.4103], ["Ga", 0.5, 0.3333, 0.4103], ["Ga", 0.6667, 0.6667, 0.4103], ["Ga", 0.8333, 1.0, 0.4103], ["Ga", 0.6667, 0.1667, 0.4103], ["Ga", 0.8333, 0.5, 0.4103], ["Ga", 0.0, 0.8333, 0.4103], ["Ga", 1.0, 0.3333, 0.4103], ["N", 0.0, 0.5, 0.3973], ["N", 0.1667, 0.8333, 0.3973], ["N", 0.0, 0.0, 0.3973], ["N", 0.1667, 0.3333, 0.3973], ["N", 0.3333, 0.6667, 0.3973], ["N", 0.3333, 0.1667, 0.3973], ["N", 0.5, 0.5, 0.3973], ["N", 0.6667, 0.8333, 0.3973], ["N", 0.5, 0.0, 0.3973], ["N", 0.6667, 0.3333, 0.3973], ["N", 0.8333, 0.6667, 0.3973], ["N", 0.8333, 0.1667, 0.3973], ["Ga", 0.0, 0.5, 0.3577], ["Ga", 0.1667, 0.8333, 0.3577], ["Ga", 0.0, 0.0, 0.3577], ["Ga", 0.1667, 0.3333, 0.3577], ["Ga", 0.3333, 0.6667, 0.3577], ["Ga", 0.3333, 0.1667, 0.3577], ["Ga", 0.5, 0.5, 0.3577], ["Ga", 0.6667, 0.8333, 0.3577], ["Ga", 0.5, 0.0, 0.3577], ["Ga", 0.6667, 0.3333, 0.3577], ["Ga", 0.8333, 0.6667, 0.3577], ["Ga", 0.8333, 0.1667, 0.3577], ["N", 0.1667, 0.6667, 0.3447], ["N", 0.3333, 1.0, 0.3447], ["N", 0.1667, 0.1667, 0.3447], ["N", 0.3333, 0.5, 0.3447], ["N", 0.5, 0.8333, 0.3447], ["N", 0.5, 0.3333, 0.3447], ["N", 0.6667, 0.6667, 0.3447], ["N", 0.8333, 1.0, 0.3447], ["N", 0.6667, 0.1667, 0.3447], ["N", 0.8333, 0.5, 0.3447], ["N", 0.0, 0.8333, 0.3447], ["N", 1.0, 0.3333, 0.3447], ["H", 0.3333, 1.0, 0.3241], ["H", 0.1667, 0.1667, 0.3241], ["H", 0.3333, 0.5, 0.3241], ["H", 0.5, 0.8333, 0.3241], ["H", 0.6667, 0.6667, 0.3241], ["H", 0.6667, 0.1667, 0.3241], ["H", 0.8333, 0.5, 0.3241], ["H", 0.0, 0.8333, 0.3241], ["H", 1.0, 0.3333, 0.3241], ["Ga", 0.0014, 0.4984, 0.001], ["Ga", 0.1556, 0.8229, 0.9979], ["Ga", 0.9938, 0.9957, 0.9988], ["Ga", 0.1574, 0.3258, 0.9978], ["Ga", 0.3331, 0.6665, 0.006], ["Ga", 0.3267, 0.1584, 0.0001], ["Ga", 0.4934, 0.4935, 0.001], ["Ga", 0.667, 0.8315, 0.9996], ["Ga", 0.4947, 0.0048, 0.9986], ["Ga", 0.6704, 0.3485, 0.0019], ["Ga", 0.824, 0.6513, 0.0022], ["Ga", 0.8309, 0.1636, 0.0007], ["N", 0.1673, 0.6656, 0.0139], ["N", 0.3219, 0.9901, 0.0125], ["N", 0.1631, 0.1641, 0.0121], ["N", 0.3278, 0.4957, 0.0123], ["N", 0.5003, 0.8377, 0.0113], ["N", 0.4945, 0.3276, 0.0135], ["N", 0.6608, 0.662, 0.0133], ["N", 0.8298, 0.9961, 0.0135], ["N", 0.6649, 0.1718, 0.0116], ["N", 0.8396, 0.498, 0.0161], ["N", 0.9904, 0.8252, 0.0121], ["N", 0.9999, 0.3322, 0.0132], ["Ga", 0.1653, 0.667, 0.0534], ["Ga", 0.3313, 0.9982, 0.0521], ["Ga", 0.1661, 0.1664, 0.0519], ["Ga", 0.3322, 0.4976, 0.0529], ["Ga", 0.502, 0.8359, 0.0526], ["Ga", 0.4992, 0.3321, 0.053], ["Ga", 0.6663, 0.6666, 0.0527], ["Ga", 0.8338, 0.9996, 0.0525], ["Ga", 0.6671, 0.1677, 0.052], ["Ga", 0.8344, 0.4998, 0.0543], ["Ga", 0.9992, 0.8328, 0.052], ["Ga", 0.0006, 0.3335, 0.0524], ["N", 0.0, 0.5, 0.0655], ["N", 0.1667, 0.8333, 0.0655], ["N", 0.0, 0.0, 0.0655], ["N", 0.1667, 0.3333, 0.0655], ["N", 0.3333, 0.6667, 0.0655], ["N", 0.3333, 0.1667, 0.0655], ["N", 0.5, 0.5, 0.0655], ["N", 0.6667, 0.8333, 0.0655], ["N", 0.5, 0.0, 0.0655], ["N", 0.6667, 0.3333, 0.0655], ["N", 0.8333, 0.6667, 0.0655], ["N", 0.8333, 0.1667, 0.0655], ["Ga", 0.0, 0.5, 0.1052], ["Ga", 0.1667, 0.8333, 0.1052], ["Ga", 0.0, 0.0, 0.1052], ["Ga", 0.1667, 0.3333, 0.1052], ["Ga", 0.3333, 0.6667, 0.1052], ["Ga", 0.3333, 0.1667, 0.1052], ["Ga", 0.5, 0.5, 0.1052], ["Ga", 0.6667, 0.8333, 0.1052], ["Ga", 0.5, 0.0, 0.1052], ["Ga", 0.6667, 0.3333, 0.1052], ["Ga", 0.8333, 0.6667, 0.1052], ["Ga", 0.8333, 0.1667, 0.1052], ["N", 0.1667, 0.6667, 0.1181], ["N", 0.3333, 1.0, 0.1181], ["N", 0.1667, 0.1667, 0.1181], ["N", 0.3333, 0.5, 0.1181], ["N", 0.5, 0.8333, 0.1181], ["N", 0.5, 0.3333, 0.1181], ["N", 0.6667, 0.6667, 0.1181], ["N", 0.8333, 1.0, 0.1181], ["N", 0.6667, 0.1667, 0.1181], ["N", 0.8333, 0.5, 0.1181], ["N", 0.0, 0.8333, 0.1181], ["N", 1.0, 0.3333, 0.1181], ["Ga", 0.1667, 0.6667, 0.1577], ["Ga", 0.3333, 1.0, 0.1577], ["Ga", 0.1667, 0.1667, 0.1577], ["Ga", 0.3333, 0.5, 0.1577], ["Ga", 0.5, 0.8333, 0.1577], ["Ga", 0.5, 0.3333, 0.1577], ["Ga", 0.6667, 0.6667, 0.1577], ["Ga", 0.8333, 1.0, 0.1577], ["Ga", 0.6667, 0.1667, 0.1577], ["Ga", 0.8333, 0.5, 0.1577], ["Ga", 0.0, 0.8333, 0.1577], ["Ga", 1.0, 0.3333, 0.1577], ["N", 0.0, 0.5, 0.1707], ["N", 0.1667, 0.8333, 0.1707], ["N", 0.0, 0.0, 0.1707], ["N", 0.1667, 0.3333, 0.1707], ["N", 0.3333, 0.6667, 0.1707], ["N", 0.3333, 0.1667, 0.1707], ["N", 0.5, 0.5, 0.1707], ["N", 0.6667, 0.8333, 0.1707], ["N", 0.5, 0.0, 0.1707], ["N", 0.6667, 0.3333, 0.1707], ["N", 0.8333, 0.6667, 0.1707], ["N", 0.8333, 0.1667, 0.1707], ["Ga", 0.0, 0.5, 0.2103], ["Ga", 0.1667, 0.8333, 0.2103], ["Ga", 0.0, 0.0, 0.2103], ["Ga", 0.1667, 0.3333, 0.2103], ["Ga", 0.3333, 0.6667, 0.2103], ["Ga", 0.3333, 0.1667, 0.2103], ["Ga", 0.5, 0.5, 0.2103], ["Ga", 0.6667, 0.8333, 0.2103], ["Ga", 0.5, 0.0, 0.2103], ["Ga", 0.6667, 0.3333, 0.2103], ["Ga", 0.8333, 0.6667, 0.2103], ["Ga", 0.8333, 0.1667, 0.2103], ["N", 0.1667, 0.6667, 0.2233], ["N", 0.3333, 1.0, 0.2233], ["N", 0.1667, 0.1667, 0.2233], ["N", 0.3333, 0.5, 0.2233], ["N", 0.5, 0.8333, 0.2233], ["N", 0.5, 0.3333, 0.2233], ["N", 0.6667, 0.6667, 0.2233], ["N", 0.8333, 1.0, 0.2233], ["N", 0.6667, 0.1667, 0.2233], ["N", 0.8333, 0.5, 0.2233], ["N", 0.0, 0.8333, 0.2233], ["N", 1.0, 0.3333, 0.2233], ["H", 0.3333, 1.0, 0.2439], ["H", 0.1667, 0.1667, 0.2439], ["H", 0.3333, 0.5, 0.2439], ["H", 0.5, 0.8333, 0.2439], ["H", 0.6667, 0.6667, 0.2439], ["H", 0.6667, 0.1667, 0.2439], ["H", 0.8333, 0.5, 0.2439], ["H", 0.0, 0.8333, 0.2439], ["H", 1.0, 0.3333, 0.2439], ["Mg", 0.9391, 0.3367, 0.8333], ["B", 0.6385, 0.5441, 0.9573], ["O", 0.4901, 0.0463, 0.963], ["O", 0.43, 0.0601, 0.7614], ["O", 0.2239, 0.7503, 0.7864], ["O", 0.1003, 0.2963, 0.605], ["O", 0.0147, 0.3164, 0.6897], ["B", 0.8815, 0.2364, 0.9451], ["O", 0.2546, 0.4162, 0.6994], ["O", 0.7777, 0.2778, 0.8554], ["B", 0.3182, 0.0797, 0.7717], ["B", 0.6552, 0.7248, 0.8018], ["B", 0.8009, 0.6226, 0.785], ["Mg", 0.3476, 0.0381, 0.8492], ["B", 0.1804, 0.1431, 0.6795], ["O", 0.3392, 0.3826, 0.9074], ["B", 0.2163, 0.5033, 0.8357], ["B", 0.1767, 0.1269, 0.8518], ["B", 0.6211, 0.6428, 0.6897], ["O", 0.2113, 0.9565, 0.7856], ["O", 0.936, 0.852, 0.7272], ["O", 0.1162, 0.404, 0.8502], ["O", 0.9989, 0.3161, 0.9302], ["B", 0.4292, 0.5927, 0.8636], ["B", 0.2546, 0.6529, 0.795], ["O", 0.8587, 0.3234, 0.795], ["O", 0.7168, 0.2747, 0.6457], ["Mg", 0.4404, 0.9859, 0.6889], ["O", 0.4985, 0.4822, 0.9629], ["O", 0.4978, 0.5289, 0.6976], ["O", 0.3603, 0.1697, 0.9627], ["Mg", 0.3438, 0.3163, 0.9419], ["O", 0.9536, 0.1927, 0.8101], ["B", 0.9216, 0.8816, 0.6548], ["O", 0.7075, 0.6537, 0.9401], ["O", 0.3605, 0.5614, 0.8395], ["B", 0.0284, 0.2502, 0.6671], ["O", 0.3645, 0.5907, 0.8871], ["B", 0.8356, 0.9045, 0.613], ["O", 0.8859, 0.7226, 0.7669], ["B", 0.4328, 0.342, 0.6162], ["B", 0.6924, 0.3188, 0.7167], ["O", 0.504, 0.7956, 0.6388], ["B", 0.6513, 0.2019, 0.8607], ["O", 0.8041, 0.1074, 0.7711], ["O", 0.1463, 0.871, 0.6032], ["B", 0.1829, 0.6976, 0.6745], ["O", 0.9006, 0.6827, 0.6028], ["O", 0.4651, 0.3345, 0.6436], ["O", 0.1726, 0.5524, 0.8135], ["B", 0.313, 0.4877, 0.9063], ["O", 0.8459, 0.1586, 0.6058], ["O", 0.1809, 0.1268, 0.7062], ["B", 0.8635, 0.554, 0.9105], ["B", 0.7392, 0.7905, 0.9446], ["O", 0.2956, 0.808, 0.6786], ["B", 0.8987, 0.8373, 0.7541], ["B", 0.1277, 0.3985, 0.7067], ["O", 0.7113, 0.947, 0.7359], ["B", 0.6816, 0.7223, 0.8501], ["O", 0.3521, 0.2157, 0.6041], ["O", 0.0307, 0.998, 0.9633], ["O", 0.3661, 0.6457, 0.7845], ["O", 0.1105, 0.4623, 0.728], ["B", 0.4391, 0.8086, 0.6153], ["B", 0.495, 0.6981, 0.657], ["O", 0.545, 0.0185, 0.7233], ["O", 0.8487, 0.8894, 0.9297], ["O", 0.1743, 0.2155, 0.8007], ["O", 0.1908, 0.0631, 0.8745], ["O", 0.8154, 0.765, 0.8582], ["O", 0.8309, 0.5039, 0.6361], ["O", 0.0712, 0.5868, 0.6704], ["O", 0.7201, 0.5072, 0.973], ["O", 0.6654, 0.3424, 0.6034], ["B", 0.0858, 0.9801, 0.8933], ["O", 0.7633, 0.4196, 0.9159], ["B", 0.9846, 0.9736, 0.9377], ["O", 0.2701, 0.1288, 0.6627], ["O", 0.7544, 0.224, 0.9387], ["O", 0.954, 0.9227, 0.6001], ["O", 0.9959, 0.5155, 0.9646], ["O", 0.881, 0.9396, 0.7657], ["B", 0.0184, 0.8373, 0.6131], ["O", 0.479, 0.1377, 0.6605], ["O", 0.5702, 0.6355, 0.8652], ["O", 0.988, 0.5192, 0.6029], ["B", 0.4036, 0.2044, 0.6548], ["O", 0.248, 0.1137, 0.7501], ["O", 0.8151, 0.5091, 0.7906], ["O", 0.0585, 0.1201, 0.8428], ["O", 0.9996, 0.8383, 0.6414], ["O", 0.8392, 0.6044, 0.8868], ["O", 0.7787, 0.3791, 0.6982], ["Mg", 0.6834, 0.9893, 0.6315], ["O", 0.6982, 0.6287, 0.799], ["B", 0.9118, 0.2295, 0.7841], ["O", 0.1115, 0.7681, 0.9628], ["O", 0.0865, 0.17, 0.6659], ["B", 0.9139, 0.5722, 0.6136], ["B", 0.4788, 0.0965, 0.7361], ["B", 0.4687, 0.148, 0.9537], ["B", 0.7274, 0.3725, 0.6271], ["B", 0.8638, 0.8023, 0.7043], ["O", 0.9757, 0.6357, 0.9263], ["O", 0.6095, 0.7654, 0.7797], ["B", 0.5799, 0.9312, 0.7374], ["O", 0.3362, 0.6969, 0.6035], ["O", 0.9677, 0.2738, 0.645], ["O", 0.2706, 0.8846, 0.8267], ["O", 0.6267, 0.05, 0.6643], ["O", 0.6619, 0.7793, 0.8266], ["B", 0.2364, 0.8659, 0.8004], ["O", 0.2275, 0.5018, 0.9257], ["B", 0.0632, 0.1775, 0.8173], ["O", 0.4742, 0.8192, 0.7503], ["O", 0.3743, 0.0832, 0.7146], ["O", 0.2969, 0.1809, 0.8362], ["O", 0.8448, 0.9313, 0.6404], ["B", 0.6099, 0.1548, 0.6562], ["B", 0.9767, 0.2452, 0.6172], ["B", 0.8835, 0.7364, 0.878], ["O", 0.0841, 0.0393, 0.9172], ["Mg", 0.9035, 0.4102, 0.6681], ["O", 0.8855, 0.1629, 0.9665], ["O", 0.0062, 0.8442, 0.8875], ["O", 0.9175, 0.8823, 0.6818], ["O", 0.5557, 0.2505, 0.9356], ["O", 0.6189, 0.7228, 0.6683], ["B", 0.8707, 0.4342, 0.7802], ["O", 0.5243, 0.1238, 0.8662], ["O", 0.9408, 0.4673, 0.7558], ["B", 0.1341, 0.3852, 0.9392], ["O", 0.0241, 0.3088, 0.7652], ["B", 0.0235, 0.4096, 0.7503], ["O", 0.5088, 0.9468, 0.6062], ["B", 0.2676, 0.1064, 0.7241], ["B", 0.8022, 0.9995, 0.7581], ["B", 0.0289, 0.6384, 0.9517], ["O", 0.4846, 0.4713, 0.6053], ["B", 0.3745, 0.5113, 0.6877], ["O", 0.1854, 0.3382, 0.9607], ["B", 0.2866, 0.2014, 0.8079], ["B", 0.4822, 0.744, 0.7717], ["O", 0.7116, 0.8667, 0.6019], ["O", 0.6688, 0.8216, 0.963], ["B", 0.6969, 0.2994, 0.9298], ["O", 0.3792, 0.1979, 0.7916], ["O", 0.3716, 0.5891, 0.666], ["O", 0.5981, 0.2544, 0.7341], ["O", 0.7389, 0.6767, 0.7035]]}, "structure_after_r2scan": {"lattice_angstrom": [[9.567, 5.524, 0.0], [-9.567, 5.524, 0.0], [0.0, 0.0, 49.397]], "sites_fractional": [["Ga", 0.0042, 0.5051, 0.5665], ["Ga", 0.1702, 0.8376, 0.568], ["Ga", 0.0031, 0.9968, 0.5644], ["Ga", 0.1627, 0.3301, 0.5693], ["Ga", 0.3354, 0.6687, 0.5676], ["Ga", 0.3381, 0.1698, 0.5689], ["Ga", 0.499, 0.4938, 0.5698], ["Ga", 0.6742, 0.8366, 0.5665], ["Ga", 0.5032, 0.9954, 0.5691], ["Ga", 0.6683, 0.3332, 0.5677], ["Ga", 0.8419, 0.6694, 0.566], ["Ga", 0.8388, 0.169, 0.5684], ["N", 0.1708, 0.6715, 0.5546], ["N", 0.3406, 0.0031, 0.5561], ["N", 0.169, 0.1669, 0.5554], ["N", 0.3323, 0.4977, 0.5566], ["N", 0.5061, 0.8323, 0.5544], ["N", 0.504, 0.3335, 0.5543], ["N", 0.6689, 0.6646, 0.5566], ["N", 0.8389, 0.0043, 0.554], ["N", 0.6691, 0.1642, 0.5563], ["N", 0.8335, 0.4994, 0.5543], ["N", 0.0039, 0.8328, 0.5524], ["N", 0.0007, 0.3364, 0.5548], ["Ga", 0.1673, 0.6678, 0.5154], ["Ga", 0.3347, 0.0009, 0.5162], ["Ga", 0.1679, 0.1676, 0.5156], ["Ga", 0.333, 0.4994, 0.5164], ["Ga", 0.5005, 0.8334, 0.5153], ["Ga", 0.5005, 0.3334, 0.5155], ["Ga", 0.6663, 0.6656, 0.516], ["Ga", 0.8339, 0.0011, 0.5148], ["Ga", 0.6667, 0.1659, 0.5161], ["Ga", 0.8329, 0.4994, 0.5151], ["Ga", 0.0008, 0.8329, 0.5141], ["Ga", 0.0001, 0.3336, 0.5155], ["N", 0.0, 0.5, 0.5025], ["N", 0.1667, 0.8333, 0.5025], ["N", 0.0, 0.0, 0.5025], ["N", 0.1667, 0.3333, 0.5025], ["N", 0.3333, 0.6667, 0.5025], ["N", 0.3333, 0.1667, 0.5025], ["N", 0.5, 0.5, 0.5025], ["N", 0.6667, 0.8333, 0.5025], ["N", 0.5, 0.0, 0.5025], ["N", 0.6667, 0.3333, 0.5025], ["N", 0.8333, 0.6667, 0.5025], ["N", 0.8333, 0.1667, 0.5025], ["Ga", 0.0, 0.5, 0.4628], ["Ga", 0.1667, 0.8333, 0.4628], ["Ga", 0.0, 0.0, 0.4628], ["Ga", 0.1667, 0.3333, 0.4628], ["Ga", 0.3333, 0.6667, 0.4628], ["Ga", 0.3333, 0.1667, 0.4628], ["Ga", 0.5, 0.5, 0.4628], ["Ga", 0.6667, 0.8333, 0.4628], ["Ga", 0.5, 0.0, 0.4628], ["Ga", 0.6667, 0.3333, 0.4628], ["Ga", 0.8333, 0.6667, 0.4628], ["Ga", 0.8333, 0.1667, 0.4628], ["N", 0.1667, 0.6667, 0.4499], ["N", 0.3333, 1.0, 0.4499], ["N", 0.1667, 0.1667, 0.4499], ["N", 0.3333, 0.5, 0.4499], ["N", 0.5, 0.8333, 0.4499], ["N", 0.5, 0.3333, 0.4499], ["N", 0.6667, 0.6667, 0.4499], ["N", 0.8333, 1.0, 0.4499], ["N", 0.6667, 0.1667, 0.4499], ["N", 0.8333, 0.5, 0.4499], ["N", 0.0, 0.8333, 0.4499], ["N", 1.0, 0.3333, 0.4499], ["Ga", 0.1667, 0.6667, 0.4103], ["Ga", 0.3333, 1.0, 0.4103], ["Ga", 0.1667, 0.1667, 0.4103], ["Ga", 0.3333, 0.5, 0.4103], ["Ga", 0.5, 0.8333, 0.4103], ["Ga", 0.5, 0.3333, 0.4103], ["Ga", 0.6667, 0.6667, 0.4103], ["Ga", 0.8333, 1.0, 0.4103], ["Ga", 0.6667, 0.1667, 0.4103], ["Ga", 0.8333, 0.5, 0.4103], ["Ga", 0.0, 0.8333, 0.4103], ["Ga", 1.0, 0.3333, 0.4103], ["N", 0.0, 0.5, 0.3973], ["N", 0.1667, 0.8333, 0.3973], ["N", 0.0, 0.0, 0.3973], ["N", 0.1667, 0.3333, 0.3973], ["N", 0.3333, 0.6667, 0.3973], ["N", 0.3333, 0.1667, 0.3973], ["N", 0.5, 0.5, 0.3973], ["N", 0.6667, 0.8333, 0.3973], ["N", 0.5, 0.0, 0.3973], ["N", 0.6667, 0.3333, 0.3973], ["N", 0.8333, 0.6667, 0.3973], ["N", 0.8333, 0.1667, 0.3973], ["Ga", 0.0, 0.5, 0.3577], ["Ga", 0.1667, 0.8333, 0.3577], ["Ga", 0.0, 0.0, 0.3577], ["Ga", 0.1667, 0.3333, 0.3577], ["Ga", 0.3333, 0.6667, 0.3577], ["Ga", 0.3333, 0.1667, 0.3577], ["Ga", 0.5, 0.5, 0.3577], ["Ga", 0.6667, 0.8333, 0.3577], ["Ga", 0.5, 0.0, 0.3577], ["Ga", 0.6667, 0.3333, 0.3577], ["Ga", 0.8333, 0.6667, 0.3577], ["Ga", 0.8333, 0.1667, 0.3577], ["N", 0.1667, 0.6667, 0.3447], ["N", 0.3333, 1.0, 0.3447], ["N", 0.1667, 0.1667, 0.3447], ["N", 0.3333, 0.5, 0.3447], ["N", 0.5, 0.8333, 0.3447], ["N", 0.5, 0.3333, 0.3447], ["N", 0.6667, 0.6667, 0.3447], ["N", 0.8333, 1.0, 0.3447], ["N", 0.6667, 0.1667, 0.3447], ["N", 0.8333, 0.5, 0.3447], ["N", 0.0, 0.8333, 0.3447], ["N", 1.0, 0.3333, 0.3447], ["H", 0.3333, 1.0, 0.3241], ["H", 0.1667, 0.1667, 0.3241], ["H", 0.3333, 0.5, 0.3241], ["H", 0.5, 0.8333, 0.3241], ["H", 0.6667, 0.6667, 0.3241], ["H", 0.6667, 0.1667, 0.3241], ["H", 0.8333, 0.5, 0.3241], ["H", 0.0, 0.8333, 0.3241], ["H", 1.0, 0.3333, 0.3241], ["Ga", 0.0007, 0.5009, 0.0011], ["Ga", 0.1565, 0.8242, 0.9982], ["Ga", 0.9919, 0.9941, 0.0002], ["Ga", 0.1585, 0.3288, 0.9982], ["Ga", 0.3337, 0.6691, 0.0051], ["Ga", 0.3271, 0.1609, 0.9998], ["Ga", 0.4945, 0.4965, 0.0009], ["Ga", 0.6649, 0.8346, 0.9992], ["Ga", 0.496, 0.0095, 0.9983], ["Ga", 0.6709, 0.3512, 0.0016], ["Ga", 0.8251, 0.6554, 0.0015], ["Ga", 0.8307, 0.1665, 0.9998], ["N", 0.1679, 0.6664, 0.0141], ["N", 0.3225, 0.9929, 0.0124], ["N", 0.1623, 0.1645, 0.0119], ["N", 0.3288, 0.4983, 0.0124], ["N", 0.4991, 0.8412, 0.0118], ["N", 0.4945, 0.3297, 0.0134], ["N", 0.6614, 0.6657, 0.0133], ["N", 0.828, 0.9992, 0.0135], ["N", 0.6659, 0.175, 0.0118], ["N", 0.8387, 0.5008, 0.0161], ["N", 0.9927, 0.826, 0.013], ["N", 0.9993, 0.3335, 0.0131], ["Ga", 0.1656, 0.667, 0.0532], ["Ga", 0.3314, 0.9985, 0.0518], ["Ga", 0.166, 0.1663, 0.0518], ["Ga", 0.3323, 0.4983, 0.0527], ["Ga", 0.5016, 0.8363, 0.0524], ["Ga", 0.4993, 0.3323, 0.0527], ["Ga", 0.6666, 0.6672, 0.0525], ["Ga", 0.833, 0.0, 0.0524], ["Ga", 0.6672, 0.1682, 0.0518], ["Ga", 0.8341, 0.5001, 0.0541], ["Ga", 0.9992, 0.8322, 0.0522], ["Ga", 0.0001, 0.3334, 0.0522], ["N", 0.0, 0.5, 0.0655], ["N", 0.1667, 0.8333, 0.0655], ["N", 0.0, 0.0, 0.0655], ["N", 0.1667, 0.3333, 0.0655], ["N", 0.3333, 0.6667, 0.0655], ["N", 0.3333, 0.1667, 0.0655], ["N", 0.5, 0.5, 0.0655], ["N", 0.6667, 0.8333, 0.0655], ["N", 0.5, 0.0, 0.0655], ["N", 0.6667, 0.3333, 0.0655], ["N", 0.8333, 0.6667, 0.0655], ["N", 0.8333, 0.1667, 0.0655], ["Ga", 0.0, 0.5, 0.1052], ["Ga", 0.1667, 0.8333, 0.1052], ["Ga", 0.0, 0.0, 0.1052], ["Ga", 0.1667, 0.3333, 0.1052], ["Ga", 0.3333, 0.6667, 0.1052], ["Ga", 0.3333, 0.1667, 0.1052], ["Ga", 0.5, 0.5, 0.1052], ["Ga", 0.6667, 0.8333, 0.1052], ["Ga", 0.5, 0.0, 0.1052], ["Ga", 0.6667, 0.3333, 0.1052], ["Ga", 0.8333, 0.6667, 0.1052], ["Ga", 0.8333, 0.1667, 0.1052], ["N", 0.1667, 0.6667, 0.1181], ["N", 0.3333, 1.0, 0.1181], ["N", 0.1667, 0.1667, 0.1181], ["N", 0.3333, 0.5, 0.1181], ["N", 0.5, 0.8333, 0.1181], ["N", 0.5, 0.3333, 0.1181], ["N", 0.6667, 0.6667, 0.1181], ["N", 0.8333, 1.0, 0.1181], ["N", 0.6667, 0.1667, 0.1181], ["N", 0.8333, 0.5, 0.1181], ["N", 0.0, 0.8333, 0.1181], ["N", 1.0, 0.3333, 0.1181], ["Ga", 0.1667, 0.6667, 0.1577], ["Ga", 0.3333, 1.0, 0.1577], ["Ga", 0.1667, 0.1667, 0.1577], ["Ga", 0.3333, 0.5, 0.1577], ["Ga", 0.5, 0.8333, 0.1577], ["Ga", 0.5, 0.3333, 0.1577], ["Ga", 0.6667, 0.6667, 0.1577], ["Ga", 0.8333, 1.0, 0.1577], ["Ga", 0.6667, 0.1667, 0.1577], ["Ga", 0.8333, 0.5, 0.1577], ["Ga", 0.0, 0.8333, 0.1577], ["Ga", 1.0, 0.3333, 0.1577], ["N", 0.0, 0.5, 0.1707], ["N", 0.1667, 0.8333, 0.1707], ["N", 0.0, 0.0, 0.1707], ["N", 0.1667, 0.3333, 0.1707], ["N", 0.3333, 0.6667, 0.1707], ["N", 0.3333, 0.1667, 0.1707], ["N", 0.5, 0.5, 0.1707], ["N", 0.6667, 0.8333, 0.1707], ["N", 0.5, 0.0, 0.1707], ["N", 0.6667, 0.3333, 0.1707], ["N", 0.8333, 0.6667, 0.1707], ["N", 0.8333, 0.1667, 0.1707], ["Ga", 0.0, 0.5, 0.2103], ["Ga", 0.1667, 0.8333, 0.2103], ["Ga", 0.0, 0.0, 0.2103], ["Ga", 0.1667, 0.3333, 0.2103], ["Ga", 0.3333, 0.6667, 0.2103], ["Ga", 0.3333, 0.1667, 0.2103], ["Ga", 0.5, 0.5, 0.2103], ["Ga", 0.6667, 0.8333, 0.2103], ["Ga", 0.5, 0.0, 0.2103], ["Ga", 0.6667, 0.3333, 0.2103], ["Ga", 0.8333, 0.6667, 0.2103], ["Ga", 0.8333, 0.1667, 0.2103], ["N", 0.1667, 0.6667, 0.2233], ["N", 0.3333, 1.0, 0.2233], ["N", 0.1667, 0.1667, 0.2233], ["N", 0.3333, 0.5, 0.2233], ["N", 0.5, 0.8333, 0.2233], ["N", 0.5, 0.3333, 0.2233], ["N", 0.6667, 0.6667, 0.2233], ["N", 0.8333, 1.0, 0.2233], ["N", 0.6667, 0.1667, 0.2233], ["N", 0.8333, 0.5, 0.2233], ["N", 0.0, 0.8333, 0.2233], ["N", 1.0, 0.3333, 0.2233], ["H", 0.3333, 1.0, 0.2439], ["H", 0.1667, 0.1667, 0.2439], ["H", 0.3333, 0.5, 0.2439], ["H", 0.5, 0.8333, 0.2439], ["H", 0.6667, 0.6667, 0.2439], ["H", 0.6667, 0.1667, 0.2439], ["H", 0.8333, 0.5, 0.2439], ["H", 0.0, 0.8333, 0.2439], ["H", 1.0, 0.3333, 0.2439], ["Mg", 0.9968, 0.4378, 0.8414], ["B", 0.6351, 0.5491, 0.9573], ["O", 0.497, 0.0649, 0.9635], ["O", 0.4619, 0.132, 0.7667], ["O", 0.1953, 0.7482, 0.7912], ["O", 0.1122, 0.306, 0.6052], ["O", 0.04, 0.3545, 0.6889], ["B", 0.8723, 0.2475, 0.9433], ["O", 0.2678, 0.4712, 0.7089], ["O", 0.8283, 0.3715, 0.8623], ["B", 0.3308, 0.1158, 0.776], ["B", 0.6842, 0.7976, 0.8106], ["B", 0.8327, 0.7051, 0.7892], ["Mg", 0.411, 0.1086, 0.8365], ["B", 0.2099, 0.1856, 0.6844], ["O", 0.3311, 0.4192, 0.9103], ["B", 0.2496, 0.5703, 0.8504], ["B", 0.183, 0.1713, 0.8608], ["B", 0.6319, 0.7002, 0.6964], ["O", 0.2275, 0.973, 0.7811], ["O", 0.9423, 0.9399, 0.7301], ["O", 0.1522, 0.4721, 0.8654], ["O", 0.9969, 0.3271, 0.9305], ["B", 0.4621, 0.6758, 0.8779], ["B", 0.2612, 0.692, 0.8055], ["O", 0.8983, 0.4119, 0.8028], ["O", 0.7201, 0.2889, 0.6502], ["Mg", 0.4026, 0.0112, 0.6976], ["O", 0.4945, 0.4822, 0.9631], ["O", 0.5112, 0.5892, 0.7062], ["O", 0.3518, 0.1723, 0.9623], ["Mg", 0.3377, 0.3217, 0.9405], ["O", 0.9934, 0.2828, 0.8185], ["B", 0.9439, 0.8957, 0.6567], ["O", 0.7013, 0.6626, 0.941], ["O", 0.3932, 0.6425, 0.8538], ["B", 0.0595, 0.2866, 0.6674], ["O", 0.395, 0.6582, 0.902], ["B", 0.8476, 0.9105, 0.6147], ["O", 0.8935, 0.792, 0.7674], ["B", 0.4339, 0.3318, 0.6172], ["B", 0.7258, 0.3649, 0.7194], ["O", 0.5037, 0.8112, 0.6403], ["B", 0.701, 0.2854, 0.8601], ["O", 0.8274, 0.1822, 0.7822], ["O", 0.1552, 0.8737, 0.6034], ["B", 0.1749, 0.7223, 0.6751], ["O", 0.9077, 0.6903, 0.6032], ["O", 0.4656, 0.3222, 0.6445], ["O", 0.1941, 0.6033, 0.8268], ["B", 0.3158, 0.5306, 0.9141], ["O", 0.8579, 0.1654, 0.6067], ["O", 0.2102, 0.1962, 0.7114], ["B", 0.8598, 0.5762, 0.9112], ["B", 0.7099, 0.7917, 0.9442], ["O", 0.2742, 0.8328, 0.6844], ["B", 0.9087, 0.9138, 0.7574], ["B", 0.1312, 0.4356, 0.7097], ["O", 0.718, 0.0218, 0.747], ["B", 0.7038, 0.7954, 0.8595], ["O", 0.3506, 0.2071, 0.6048], ["O", 0.9645, 0.9454, 0.9655], ["O", 0.39, 0.7117, 0.7983], ["O", 0.0798, 0.4846, 0.7282], ["B", 0.4438, 0.8183, 0.6158], ["B", 0.4981, 0.7312, 0.6617], ["O", 0.5344, 0.0483, 0.728], ["O", 0.8104, 0.8992, 0.9289], ["O", 0.1879, 0.2569, 0.8079], ["O", 0.1839, 0.1127, 0.8846], ["O", 0.8366, 0.8229, 0.8642], ["O", 0.8289, 0.5082, 0.6353], ["O", 0.0783, 0.6103, 0.6658], ["O", 0.7183, 0.5137, 0.9731], ["O", 0.6676, 0.3244, 0.6048], ["B", 0.0783, 0.0179, 0.9006], ["O", 0.7478, 0.4454, 0.9163], ["B", 0.9412, 0.9725, 0.94], ["O", 0.2872, 0.1353, 0.6716], ["O", 0.7526, 0.2458, 0.9351], ["O", 0.966, 0.9318, 0.6012], ["O", 0.9877, 0.518, 0.9652], ["O", 0.8986, 0.0134, 0.772], ["B", 0.0299, 0.8444, 0.614], ["O", 0.4881, 0.1341, 0.6647], ["O", 0.6051, 0.734, 0.879], ["O", 0.99, 0.5227, 0.6031], ["B", 0.4128, 0.2017, 0.6588], ["O", 0.2692, 0.174, 0.7569], ["O", 0.8487, 0.5927, 0.7946], ["O", 0.0741, 0.1817, 0.8507], ["O", 0.0162, 0.8478, 0.6424], ["O", 0.8425, 0.6417, 0.8891], ["O", 0.8063, 0.4244, 0.7001], ["Mg", 0.693, 0.9964, 0.6321], ["O", 0.7517, 0.7239, 0.8074], ["B", 0.9422, 0.3096, 0.7926], ["O", 0.1191, 0.7708, 0.9633], ["O", 0.1342, 0.2212, 0.6671], ["B", 0.9166, 0.5766, 0.6138], ["B", 0.5035, 0.1564, 0.7407], ["B", 0.4659, 0.1586, 0.9533], ["B", 0.7289, 0.3712, 0.6286], ["B", 0.8821, 0.8641, 0.7079], ["O", 0.9755, 0.643, 0.9269], ["O", 0.6286, 0.8278, 0.7885], ["B", 0.5805, 0.983, 0.7465], ["O", 0.3444, 0.7039, 0.6038], ["O", 0.9845, 0.288, 0.6453], ["O", 0.3173, 0.9293, 0.8224], ["O", 0.6568, 0.0634, 0.6651], ["O", 0.6717, 0.8386, 0.8357], ["B", 0.2491, 0.8896, 0.7987], ["O", 0.2206, 0.5264, 0.9337], ["B", 0.0842, 0.2404, 0.8254], ["O", 0.4808, 0.8765, 0.7617], ["O", 0.3996, 0.1551, 0.7207], ["O", 0.2998, 0.2101, 0.8446], ["O", 0.8593, 0.9365, 0.6422], ["B", 0.623, 0.1576, 0.6596], ["B", 0.9894, 0.2549, 0.6178], ["B", 0.8965, 0.78, 0.8834], ["O", 0.0518, 0.0656, 0.9241], ["Mg", 0.9132, 0.4299, 0.669], ["O", 0.863, 0.1649, 0.9645], ["O", 0.0167, 0.8792, 0.8953], ["O", 0.9531, 0.9082, 0.6837], ["O", 0.547, 0.2615, 0.9347], ["O", 0.6243, 0.7683, 0.6735], ["B", 0.8953, 0.5077, 0.7855], ["O", 0.5729, 0.1974, 0.8587], ["O", 0.9376, 0.5126, 0.759], ["B", 0.1272, 0.3936, 0.9416], ["O", 0.0465, 0.379, 0.7714], ["B", 0.0226, 0.4572, 0.7538], ["O", 0.5168, 0.9547, 0.6058], ["B", 0.2922, 0.1753, 0.7307], ["B", 0.8172, 0.0744, 0.7677], ["B", 0.0294, 0.6427, 0.9519], ["O", 0.4894, 0.462, 0.6062], ["B", 0.3848, 0.5612, 0.6959], ["O", 0.1734, 0.3311, 0.9612], ["B", 0.2862, 0.2274, 0.8166], ["B", 0.4982, 0.8064, 0.7832], ["O", 0.7223, 0.8716, 0.6036], ["O", 0.633, 0.8104, 0.9634], ["B", 0.6901, 0.3193, 0.9282], ["O", 0.3718, 0.2004, 0.8022], ["O", 0.3769, 0.6262, 0.6723], ["O", 0.6367, 0.2991, 0.7376], ["O", 0.7534, 0.7435, 0.7094]]}, "definitions": "The barrier for holes is the channel's valence edge less the insulator's, and that for electrons is the insulator's conduction edge less the channel's. By our own rule, the glass's valence edge passes over one filled level for every 20 anions, which in oxides usually puts it 0.2 to 0.7 eV under the highest, and with nitrogen can put it further. Its conduction edge passes over up to as many empty levels that are spread over fewer than ten atoms.", "run_times": ["r²SCAN and HSE06 on the channel's crystal (4 atoms): 11 s on 16 vCPUs (Intel Xeon).", "melt, quench and vibrations of the glass with PET-MAD, 6 runs (130 atoms): 1,581 to 2,892 s each on 4 vCPUs (AMD EPYC, Intel Xeon).", "r²SCAN relaxation of the glass in the DFT code, 6 runs (130 atoms): 589 to 1,254 s each on 16 vCPUs (Intel Xeon).", "levels of the glass in the DFT code, once with HSE06 and twice with dielectric-dependent PBE0, 6 runs (130 atoms): 321 to 657 s each on 16 vCPUs (Intel Xeon).", "melt and quench of the insulator on the channel with PET-MAD, 10 runs (319 atoms): 983 to 3,381 s each on 16 vCPUs (AMD EPYC, Intel Xeon).", "r²SCAN relaxation of the stack in the DFT code, 10 runs (409 atoms): 457 to 1,528 s each on 16 vCPUs (Intel Xeon)."]}